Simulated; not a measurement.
{"formula": "YZrCu", "space_group": "Cmcm", "property": "optical response and colour of a metal", "method": {"name": "r²SCAN", "program": "dft", "known_error": "In our tests on 21 metals, its reflectance near 633 nm missed the measured one by 4 percentage points in the median, but by 19 to 28 in copper, TiN and AuAl₂, and in an earlier test by 38 in VN."}, "notes": ["The spectrum is that of independent particles, without local fields or spin–orbit coupling. The free electrons' damping isn't calculated, but taken as 0.1 eV. The transitions between bands are smeared by 0.1 eV, and their lifetimes, which would smooth peaks and dips, are left out.", "A reflectance is a flat surface's at normal incidence, and the colour is that of its mirror reflection in daylight. They and ε are means over polarisations. The film is free-standing and has that mean ε, and the sunlight is AM1.5G. The sphere is far smaller than the wavelength, and a value for a range is a mean over photon energy.", "r²SCAN puts the filled d bands of Cu too high, so any transitions from them begin too low, in a true metal by some tenths of an eV.", "The lowest plasmon is taken as the first energy at which ε₁ rises through zero with an ε₂ under 2, or under 5 if that zero is sharp. The strongest peak of energy loss can lie far higher. Over 8 eV ε₁ often grazes zero, so the plasmon can be many eV wide, and another zero could have counted. Its energy hasn't been tested against measurement."], "structure": {"cell": {"a": 3.418, "b": 15.449, "c": 4.951}, "sites": [["Y", "4c", 0, 0.0789, 0.25], ["Zr", "4c", 0, 0.7744, 0.25], ["Cu", "4c", 0, 0.4114, 0.25]], "relaxed_in": "r²SCAN", "starting_structure": "a calculated one from the Alexandria database"}, "values": {"unscreened_plasma_energy_of_free_electrons_eV": 3.28, "least_unscreened_plasma_energy_over_polarisations_eV": 1.96, "polarisation_of_plasmon_and_onset": "along a", "lowest_plasmon_eV": 13.58, "interband_onset_eV": null, "reflectance_percent": {"450 nm": 53, "550 nm": 55, "633 nm": 55, "650 nm": 55}, "permittivity_at_633_nm": {"ε1": -1.3, "ε2": 20}, "interband_ε2": {"0.5 eV": 69, "0.75 eV": 46, "1 eV": 30, "1.25 eV": 27, "1.5 eV": 24, "2 eV": 19, "3 eV": 9.9, "5 eV": 8.1}, "plasmonic_quality_−ε1/ε2_at_633_nm": 0.06, "colour_CIELAB": {"L*": 79, "a*": 0, "b*": 1, "C*": 1}, "sunlight_absorbed_by_an_opaque_piece_percent": 42, "daylight_through_a_10_nm_film_percent": 24, "width_of_hyperbolic_range_eV": 0.0, "absorption_of_a_small_sphere_in_water_um2_per_um3": {"400 to 700 nm": 18, "700 to 1350 nm": 5.7}, "mean_interband_ε2_from_800_to_2500_nm": 37}, "ground_state": {"method": "r²SCAN", "program": "dft", "energy_above_hull_meV_per_atom": 52, "magnetic_order": "none"}, "notes_on_the_results": {"notes": ["The free electrons' plasma energy is 3.28 eV (4.0 along a, 2.0 along b and 3.5 along c). The plasmon is given for light polarised along a, where the crystal conducts best. That polarisation's ε₁ first rises through zero at 3.25 eV, but with an ε₂ of 7.9 that is too damped to count as a plasmon. The lowest zero that is sharp, or has little loss, is the plasmon at 13.58 eV.", "For light polarised along a, the ε₂ of the transitions between bands is already over 1 at 0.3 eV, the lowest energy that is looked at, so no onset is given. A clear window, in which it stays under 1 just above the plasmon, is looked for only where the plasmon lies under 5 eV.", "At 633 nm, by axis, ε is −0.85 + 19i along a, −3.6 + 19i along b and 0.63 + 22i along c. Depending on the polarisation, it reflects 54% along a, 57% along b and 55% along c, a contrast of 3 points.", "The absorption of a small sphere of it in water has no strong, clear peak between 0.5 and 5 eV, but rises to 65 μm² per μm³ by 5 eV. The sphere's plasmon needs ε₁ near −3.5 and a small ε₂.", "From 0.3 eV, the lowest energy that is looked at, to 0.94 eV, ε₁ is negative for one polarisation and positive for another, and that is the widest of several such stretches. But to count as hyperbolic it has to be larger in size than ε₂ in both, and no such range is 0.05 eV wide. Within that stretch it comes nearest at 0.45 eV, where ε is −66 + 88i along a, 31 + 71i along b and −38 + 96i along c."]}, "run_times": {"this_property": ["r²SCAN single point with independent-particle optics (6 atoms, 450 k-points, 225-point k-mesh for the optics, 101 bands, k·p interpolation between the k-points): 66 s on 4 vCPUs (AMD EPYC)."]}}